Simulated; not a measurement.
{"formula": "La2Fe2O7", "space_group": "Fd-3m", "property": "band gap", "method": {"name": "HSE06, without phonons or spin–orbit coupling", "program": "dft", "known_error": "In our tests HSE06 and r²SCAN disagreed on which magnets are half-metals, as on Co₂MnSi and Co₂FeSi, and we have no test of one spin's gap against measurement."}, "notes": ["HSE06 exaggerates a metal's splitting of the spins, and can make a half-metal of one that really has no such gap, or no moments.", "The calculation keeps the crystal's symmetry, so it could miss a gap that needs orbitals or charges to order, or atoms to pair.", "The remaining notes are on the crystal's structure and ground state.", "r²SCAN+U can choose the wrong magnetic order, or give one to a crystal that really has none."], "caution": "The crystal's structure or ground state is in some doubt; see the notes after the results.", "structure": {"origin_choice": 2, "cell": {"a": 10.389}, "sites": [["La", "16c", 0, 0, 0], ["Fe", "16d", 0.5, 0.5, 0.5], ["O", "8a", 0.125, 0.125, 0.125], ["O", "48f", 0.4265, 0.125, 0.125]], "relaxed_in": "r²SCAN+U (U = 2.5 eV on Fe)", "starting_structure": "a guess, made by putting other elements into another crystal's structure, and relaxing or resizing it with learned potentials"}, "values": {"band_gap_eV": 0.0, "gap_of_one_spin_eV": 3.2, "sizes_of_the_largest_moments_within_atomic_spheres_μB": {"Fe": 3.71}}, "ground_state": {"method": "r²SCAN+U", "program": "dft", "energy_above_hull_meV_per_atom": 135, "band_gap_eV": 0.0, "magnetic_order": "ferromagnetic"}, "notes_on_the_results": {"notes": ["It is a half-metal in HSE06: the minority spin has a gap of 3.20 eV, with the Fermi level about 1.3 eV above the gap's lower edge.", "In r²SCAN+U it is a half-metal too.", "The remaining notes are on the crystal's structure and ground state.", "The Fe ions lie on a symmetry axis and, by a rough count from the net moment, may have their d level partly filled, and no run started from a Jahn–Teller distortion that alternates from ion to ion. So r²SCAN+U could have missed a gap that needs such a distortion, or an order of the orbitals or charges.", "The crystal comes out as a metal with its U, which suits insulators: a U favours moments, and an order of charges or orbitals that would open a gap can be missed."]}, "run_times": {"this_property": ["HSE06 single point with band energies (22 atoms, 4×4×4 k-mesh, bands at 4 k-points, spin-polarised): 5.5 min on 16 vCPUs (AMD EPYC).", "HSE06 single point with band energies (22 atoms, 4×4×4 k-mesh, bands at 4 k-points, spin-polarised): 3.9 min on 32 vCPUs (AMD EPYC).", "PBEsol+U single point, 2 runs (22 atoms, 2×2×2 k-mesh, spin-polarised): 7 to 9 s each on 4 vCPUs (AMD EPYC).", "PBEsol+U search for the lowest filling of the orbitals (22 atoms, 2×2×2 k-mesh, spin-polarised, light settings): 12 s on 4 vCPUs (AMD EPYC).", "Together these used 3.6 vCPU-hours."]}}